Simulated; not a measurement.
{"formula": "BiFeO3", "space_group": "R3c", "property": "magnetic ordering temperature, exchange couplings and magnons", "method": {"name": "r²SCAN linear response, with a classical Monte Carlo", "program": "The DFT code and UppASD 6.0.2", "known_error": "On insulators it came within a fifth of the measured ordering temperature for 10 of 16 in our first test, but within a quarter for only 3 of 11 in a second, where it gave 0.5 to 5 times the measured one."}, "notes": ["The spins are turned slightly, with all the electrons free to relax, and the energy is mapped on E = −Σ J e·e over pairs of unit vectors, so a positive J favours parallel spins.", "The magnons are from linear spin-wave theory without anisotropy.", "The response is on a k-mesh of 196 points, with 112 empty bands and a smearing of 0.05 eV.", "The response leaves out the U with which the crystal was relaxed.", "The Curie–Weiss temperature is much rougher than an ordering temperature, and can have the wrong sign where couplings compete.", "A coupling's neighbours are the number of such pairs that an atom of its first site has, on average.", "With the same couplings, quantum spins S would have mean-field and Curie–Weiss temperatures (S + 1)/S times as large as these classical ones.", "For Cr, Mn, Fe and Ni, r²SCAN's couplings are about 1.1 to 1.7 times too strong (judging by Alaei et al., arXiv:2504.15764). Classical spins order too low, which partly hides that in the temperature.", "The values leave out spin–orbit coupling.", "The remaining notes are on the crystal's structure and ground state.", "In our tests on oxides, the gap in r²SCAN with a U missed measured ones by 0.5 eV on average, and was about as often too wide as too narrow.", "r²SCAN+U can choose the wrong magnetic order, or give one to a crystal that really has none."], "values": {"neel_temperature_K": 653, "mean_field_temperature_K": 903, "curie_weiss_temperature_K": -897, "model_keeps_the_order": true, "magnon_bandwidth_meV": 105, "fastest_magnon_speed_km_per_s": 37, "mean_spins_with_what_they_induce_μB": {"Fe": 4.7}, "chief_couplings": [{"pair": "Fe–Fe", "distance_Å": 3.97, "neighbours": 6, "spins": "opposed", "J_meV": -38.8}, {"pair": "Fe–Fe", "distance_Å": 5.59, "neighbours": 6, "spins": "parallel", "J_meV": -1.1}, {"pair": "Fe–Fe", "distance_Å": 5.65, "neighbours": 6, "spins": "parallel", "J_meV": 0.6}]}, "measured": ["The measured magnetic order is antiferromagnetic, in a G-type pattern (quoted by Wrzesińska et al., Scientific Reports, 2021).", "The measured Néel temperature is 639.6 K, by neutron diffraction, on a single crystal (Ramazanoglu et al., Physical Review B, 2011).", "The measured top of the magnon band is 72.5 meV, at 5 K, by inelastic neutron scattering, on co-aligned single crystals (Jeong et al., arXiv:1201.0436, 2012).", "A real order can be non-collinear, or repeat over a longer distance than any of the few arrangements that are calculated.", "A measured magnon band includes the anisotropy, and may be that of a non-collinear order.", "Measured: Néel temperature 643 K (bulk form).", "Measured: Néel temperature 640 K (rhombohedral perovskite)."], "structure": {"cell": {"a": 5.586, "c": 13.906}, "sites": [["Bi", "6a", 0, 0, 0], ["Fe", "6a", 0, 0, 0.2207], ["O", "18b", 0.1094, 0.352, 0.2854]], "relaxed_in": "r²SCAN+U (U = 2.5 eV on Fe)", "starting_structure": "a measured one from the Crystallography Open Database"}, "ground_state": {"method": "r²SCAN+U", "program": "dft", "energy_above_hull_meV_per_atom": 4, "magnetic_order": "antiferromagnetic"}, "notes_on_the_results": {"notes": ["In this calculation it is an insulator.", "All of one atom's couplings add up to: Fe +233 meV. In such a sum each counts as positive where it favours this order. The model fades them out between 7 and 14 Å, and each sum is of the faded ones, though the chief couplings are given whole. In the model, parallel spins lie 233 meV per spin above this order, with the structure held.", "In the model this order is stable against every small turn, so no spiral, canting or other order lies lower."]}, "run_times": {"this_property": ["r²SCAN single point (10 atoms, 5×5×5 k-mesh, spin-polarised, light settings): 21 s on 4 vCPUs (Intel Xeon).", "r²SCAN single point with exchange couplings (10 atoms, 196 k-points, spin-polarised): 1.8 min on 16 vCPUs (AMD EPYC).", "UppASD, classical Heisenberg Monte Carlo temperature scan with the model's ground state and spin waves (2 spins and 178 couplings per cell, supercells of some thousands of spins): 27 s on 16 vCPUs (AMD EPYC).", "Together these used 38 vCPU-minutes."]}}